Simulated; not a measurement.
{"formula": "MgZrNi2Sb2", "space_group": "I-42d", "property": "orbital make-up of the electronic states", "method": {"name": "r²SCAN, with Löwdin's projections of the states", "program": "our DFT code", "known_error": "In our tests on 61 crystals, our DFT code and VASP agreed within 0.05 eV on a centre and 1 point on a share nine times in ten, but another choice of orbitals often changes a share by 10 to 60% of itself, and typically moves a centre by 0.1 eV, or by 0.3 for an early metal's d and 0.7 for a metal's p."}, "notes": ["Our DFT code projects the states on free atoms' orbitals, made orthogonal by Löwdin's method, and our own script averages over energy, so counts and shares are approximate.", "A shell's centre is the mean energy of the middle 80% of its filled states, over all its element's atoms, and its marks are the means around their 10% and 90% points. Its count includes its share of the bonds, so a formally empty shell has one too.", "Energies are from the valence-band top, and states are counted down to −12 eV, or −17 for Zr 4d, Sb 5s and Sb 5p. A shell may have gaps between its marks, so its centre is a mean and needn't be a level. Weight in a distant band can pull a mark far out, and the centre too.", "The shares of the highest filled and the lowest empty state are means over any states that are degenerate with them. Those within 0.3 eV can differ, since a flatter band nearby can outweigh that state.", "The rest of the states lies in shells that aren't named, such as most elements' outer s, or in no orbital, as between the atoms. Most metals' empty p shells aren't projected on, so their neighbours' counts and shares take in part of that weight.", "These states are calculated without spin–orbit coupling, which would split Sb 5p."], "caution": "The crystal's structure or ground state is in some doubt; see the notes after the results.", "values": {"filled_shells": {"Zr 4d": {"electrons_per_atom": 3.2, "centre_eV": -2.78, "lower_mark_eV": -6.6, "upper_mark_eV": -0.8}, "Ni 3d": {"electrons_per_atom": 9.0, "centre_eV": -2.38, "lower_mark_eV": -3.7, "upper_mark_eV": -1.4}, "Sb 5s": {"electrons_per_atom": 1.6, "centre_eV": -10.39, "lower_mark_eV": -11.2, "upper_mark_eV": -7.1}, "Sb 5p": {"electrons_per_atom": 4.0, "centre_eV": -3.79, "lower_mark_eV": -5.8, "upper_mark_eV": -1.3}}, "shares_within_0.3_eV_of_the_valence_band_top_percent": {"Zr 4d": 54, "Ni 3d": 18, "Sb 5p": 16, "Sb 5s": 1, "the rest": 11}, "shares_within_0.3_eV_of_the_conduction_band_bottom_percent": {"Zr 4d": 39, "Ni 3d": 35, "Sb 5p": 15, "Sb 5s": 1, "the rest": 11}, "shares_of_the_highest_filled_state_percent": {"Zr 4d": 68, "Ni 3d": 11, "Sb 5p": 8, "the rest": 14}, "shares_of_the_lowest_empty_state_percent": {"Zr 4d": 42, "Ni 3d": 38, "Sb 5p": 12, "the rest": 8}}, "structure": {"cell": {"a": 6.079, "c": 12.156}, "sites": [["Mg", "4a", 0, 0, 0], ["Zr", "4b", 0, 0, 0.5], ["Ni", "8d", 0.261, 0.25, 0.125], ["Sb", "8c", 0, 0, 0.2457]], "relaxed_in": "r²SCAN", "starting_structure": "a calculated one from the Open Quantum Materials Database"}, "ground_state": {"method": "r²SCAN", "program": "our DFT code", "energy_above_hull_meV_per_atom": 0, "magnetic_order": "none"}, "notes_on_the_results": {"notes": ["The remaining notes are on the crystal's structure and ground state.", "Without spin–orbit coupling, a narrow gap in r²SCAN of a compound of Sb, Te, Hg or Tl can be too wide as well as too narrow."]}, "run_times": {"this_property": ["Our DFT code, r²SCAN single point with density of states (12 atoms, 6×6×6 k-mesh, 10×10×10 k-mesh for the density of states): 34 s on 16 vCPUs (AMD EPYC)."]}}